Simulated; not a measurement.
{"formula": "Y2Zn17", "space_group": "R-3m", "property": "shifts of the vibrations at Γ with pressure", "method": {"name": "harmonic modes at Γ, from force constants by perturbation theory in r²SCAN, in cells with 2% less and more volume, with the shape and atoms relaxed", "program": "The DFT code, with our own scripts for the modes and their slopes", "known_error": "In our only test on a metal, Sb, the slope was nearly twice the measured one, while in 14 insulators without moments, half of 62 measured slopes, all under 10 cm⁻¹ per GPa, were met within 0.4."}, "notes": ["A Grüneisen parameter is −d ln ν/d ln V, and a slope is that times the frequency over the bulk modulus, both at zero pressure and 0 K.", "In our tests, two codes' Grüneisen parameters differed by up to 0.15 for lines above 170 cm⁻¹, and mostly by up to 0.4 for those from 90 to 150, and none under 90 was compared. For a line near 90 cm⁻¹ that pressure softens fast, they were −5.9 and −4.4.", "In our tests on 20 non-magnetic metals in r²SCAN, 1.5 times the k-points along each axis changed the highest line's Grüneisen parameter by 3% or less in 18, and by 10 and 14% in the other two.", "The k-points can move a metal's low modes far: in our tests a denser mesh raised one by half in one metal, and made a large imaginary one real in another."], "caution": "Some of these results are doubtful; see the notes after them.", "structure": {"cell": {"a": 8.854, "c": 12.968}, "sites": [["Y", "6c", 0, 0, 0.3355], ["Zn", "6c", 0, 0, 0.0992], ["Zn", "9d", 0.5, 0, 0.5], ["Zn", "18f", 0.2955, 0, 0], ["Zn", "18h", 0.1626, 0.8374, 0.4866]], "relaxed_in": "r²SCAN", "starting_structure": "a measured one from the Crystallography Open Database"}, "values": {"highest_mode_slope_cm-1_per_GPa": 5.0, "highest_mode_gruneisen_parameter": 1.85, "least_gruneisen_parameter_of_modes_from_50_cm-1": 1.5, "modes": [{"frequency_cm-1": 68, "symmetry": "Eg", "allowed_in": "Raman", "gruneisen_parameter": 1.5, "slope_cm-1_per_GPa": 1.1, "kinetic_energy_and_motion": "Zn 96%"}, {"frequency_cm-1": 80, "symmetry": "A2u", "allowed_in": "infrared", "gruneisen_parameter": 1.6, "slope_cm-1_per_GPa": 1.3, "kinetic_energy_and_motion": "Zn 100%"}, {"frequency_cm-1": 85, "symmetry": "A1u", "allowed_in": "neither Raman nor infrared", "gruneisen_parameter": 2.3, "slope_cm-1_per_GPa": 2.0, "kinetic_energy_and_motion": "Zn 100%"}, {"frequency_cm-1": 86, "symmetry": "Eu", "allowed_in": "infrared", "gruneisen_parameter": 2.2, "slope_cm-1_per_GPa": 2.0, "kinetic_energy_and_motion": "Zn 98%"}, {"frequency_cm-1": 93, "symmetry": "Eg", "allowed_in": "Raman", "gruneisen_parameter": 1.9, "slope_cm-1_per_GPa": 1.9, "kinetic_energy_and_motion": "Zn 98%"}, {"frequency_cm-1": 103, "symmetry": "A1g", "allowed_in": "Raman", "gruneisen_parameter": 1.6, "slope_cm-1_per_GPa": 1.7, "kinetic_energy_and_motion": "Zn 100%"}, {"frequency_cm-1": 104, "symmetry": "A2u", "allowed_in": "infrared", "gruneisen_parameter": 1.5, "slope_cm-1_per_GPa": 1.7, "kinetic_energy_and_motion": "Zn 97%"}, {"frequency_cm-1": 105, "symmetry": "Eu", "allowed_in": "infrared", "gruneisen_parameter": 2.4, "slope_cm-1_per_GPa": 2.6, "kinetic_energy_and_motion": "Zn 99%"}, {"frequency_cm-1": 107, "symmetry": "Eu", "allowed_in": "infrared", "gruneisen_parameter": 2.0, "slope_cm-1_per_GPa": 2.2, "kinetic_energy_and_motion": "Zn 100%"}, {"frequency_cm-1": 112, "symmetry": "A2g", "allowed_in": "neither Raman nor infrared", "gruneisen_parameter": 1.8, "slope_cm-1_per_GPa": 2.1, "kinetic_energy_and_motion": "Zn 100%"}, {"frequency_cm-1": 113, "symmetry": "Eg", "allowed_in": "Raman", "gruneisen_parameter": 2.1, "slope_cm-1_per_GPa": 2.5, "kinetic_energy_and_motion": "Zn 69%, Y 31%"}, {"frequency_cm-1": 117, "symmetry": "A1g", "allowed_in": "Raman", "gruneisen_parameter": 1.8, "slope_cm-1_per_GPa": 2.2, "kinetic_energy_and_motion": "Y 80%, Zn 20%"}, {"frequency_cm-1": 123, "symmetry": "Eu", "allowed_in": "infrared", "gruneisen_parameter": 2.4, "slope_cm-1_per_GPa": 3.1, "kinetic_energy_and_motion": "Zn 99%"}, {"frequency_cm-1": 124, "symmetry": "A2u", "allowed_in": "infrared", "gruneisen_parameter": 1.9, "slope_cm-1_per_GPa": 2.4, "kinetic_energy_and_motion": "Zn 96%"}, {"frequency_cm-1": 124, "symmetry": "Eg", "allowed_in": "Raman", "gruneisen_parameter": 2.1, "slope_cm-1_per_GPa": 2.8, "kinetic_energy_and_motion": "Zn 100%"}, {"frequency_cm-1": 131, "symmetry": "A2g", "allowed_in": "neither Raman nor infrared", "gruneisen_parameter": 2.1, "slope_cm-1_per_GPa": 2.9, "kinetic_energy_and_motion": "Zn 100%"}, {"frequency_cm-1": 134, "symmetry": "Eu", "allowed_in": "infrared", "gruneisen_parameter": 1.9, "slope_cm-1_per_GPa": 2.7, "kinetic_energy_and_motion": "Zn 93%"}, {"frequency_cm-1": 141, "symmetry": "A2u", "allowed_in": "infrared", "gruneisen_parameter": 1.8, "slope_cm-1_per_GPa": 2.7, "kinetic_energy_and_motion": "Zn 54%, Y 46%"}, {"frequency_cm-1": 142, "symmetry": "Eu", "allowed_in": "infrared", "gruneisen_parameter": 2.0, "slope_cm-1_per_GPa": 3.0, "kinetic_energy_and_motion": "Zn 97%"}, {"frequency_cm-1": 147, "symmetry": "A1u", "allowed_in": "neither Raman nor infrared", "gruneisen_parameter": 2.0, "slope_cm-1_per_GPa": 3.1, "kinetic_energy_and_motion": "Zn 100%"}, {"frequency_cm-1": 148, "symmetry": "A1g", "allowed_in": "Raman", "gruneisen_parameter": 2.1, "slope_cm-1_per_GPa": 3.3, "kinetic_energy_and_motion": "Zn 100%"}, {"frequency_cm-1": 150, "symmetry": "Eg", "allowed_in": "Raman", "gruneisen_parameter": 2.0, "slope_cm-1_per_GPa": 3.2, "kinetic_energy_and_motion": "Zn 56%, Y 44%"}, {"frequency_cm-1": 155, "symmetry": "Eu", "allowed_in": "infrared", "gruneisen_parameter": 2.0, "slope_cm-1_per_GPa": 3.3, "kinetic_energy_and_motion": "Y 68%, Zn 32%"}, {"frequency_cm-1": 157, "symmetry": "A2u", "allowed_in": "infrared", "gruneisen_parameter": 2.0, "slope_cm-1_per_GPa": 3.4, "kinetic_energy_and_motion": "Zn 68%, Y 32%"}, {"frequency_cm-1": 161, "symmetry": "A1g", "allowed_in": "Raman", "gruneisen_parameter": 2.1, "slope_cm-1_per_GPa": 3.5, "kinetic_energy_and_motion": "Zn 90%"}, {"frequency_cm-1": 168, "symmetry": "A2g", "allowed_in": "neither Raman nor infrared", "gruneisen_parameter": 2.0, "slope_cm-1_per_GPa": 3.5, "kinetic_energy_and_motion": "Zn 100%"}, {"frequency_cm-1": 173, "symmetry": "Eg", "allowed_in": "Raman", "gruneisen_parameter": 2.03, "slope_cm-1_per_GPa": 3.7, "kinetic_energy_and_motion": "Zn 86%"}, {"frequency_cm-1": 183, "symmetry": "A1g", "allowed_in": "Raman", "gruneisen_parameter": 1.86, "slope_cm-1_per_GPa": 3.6, "kinetic_energy_and_motion": "Zn 89%"}, {"frequency_cm-1": 190, "symmetry": "Eg", "allowed_in": "Raman", "gruneisen_parameter": 1.75, "slope_cm-1_per_GPa": 3.5, "kinetic_energy_and_motion": "Zn 96%"}, {"frequency_cm-1": 194, "symmetry": "Eu", "allowed_in": "infrared", "gruneisen_parameter": 2.04, "slope_cm-1_per_GPa": 4.2, "kinetic_energy_and_motion": "Zn 96%"}, {"frequency_cm-1": 195, "symmetry": "A2u", "allowed_in": "infrared", "gruneisen_parameter": 1.88, "slope_cm-1_per_GPa": 3.9, "kinetic_energy_and_motion": "Zn 100%"}, {"frequency_cm-1": 200, "symmetry": "Eu", "allowed_in": "infrared", "gruneisen_parameter": 1.9, "slope_cm-1_per_GPa": 4.0, "kinetic_energy_and_motion": "Zn 100%"}, {"frequency_cm-1": 228, "symmetry": "Eg", "allowed_in": "Raman", "gruneisen_parameter": 1.91, "slope_cm-1_per_GPa": 4.6, "kinetic_energy_and_motion": "Zn 100%"}, {"frequency_cm-1": 235, "symmetry": "Eu", "allowed_in": "infrared", "gruneisen_parameter": 1.84, "slope_cm-1_per_GPa": 4.6, "kinetic_energy_and_motion": "Zn 100%"}, {"frequency_cm-1": 248, "symmetry": "A2u", "allowed_in": "infrared", "gruneisen_parameter": 1.81, "slope_cm-1_per_GPa": 4.7, "kinetic_energy_and_motion": "Zn 100%"}, {"frequency_cm-1": 258, "symmetry": "A1u", "allowed_in": "neither Raman nor infrared", "gruneisen_parameter": 1.85, "slope_cm-1_per_GPa": 5.0, "kinetic_energy_and_motion": "Zn 100%"}], "bulk_modulus_GPa": 95, "percent_change_of_axes_for_1_percent_of_volume": {"a": 0.34, "c": 0.33}}, "ground_state": {"method": "r²SCAN", "program": "dft", "energy_above_hull_meV_per_atom": 0, "magnetic_order": "none"}, "notes_on_the_results": {"notes": ["If it's really a metal, free electrons largely hide the infrared lines.", "A separate calculation of its harmonic spectrum, by frozen waves, found no imaginary mode at its own wavevectors."]}, "run_times": {"this_property": ["r²SCAN relaxation in a fixed cell, 5 runs (19 atoms, 400 k-points): from 25 s (1 step) to 56 s (3 steps) on 16 vCPUs (Intel Xeon), summing to 2.8 min.", "r²SCAN DFPT Γ-point phonons with their ground state, 3 runs (19 atoms, 400 k-points): 67 min to 1.7 h each on 16 vCPUs (Intel Xeon), summing to 4.2 h.", "Together these used 68 vCPU-hours."]}}